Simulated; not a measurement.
{"film": "amorphous In–Ga oxide (In:Ga = 1:2)", "defect": "two H in an oxygen vacancy", "method": "Plane-wave PAW DFT in VASP 6.6.1, with the potentials In_d, Ga_d_GW, Zn, O and H, at 450 eV, in a periodic amorphous cell of about 72 metal atoms, made self-consistent at the one k-point (¼, ¼, ¼). Each run begins with a rough one in PBEsol, which in a charged cell gives a BRMIX warning, as it starts from neutral atoms. Every run is a single point at a structure that r²SCAN relaxed in our DFT code, in a cell that a learned potential had quenched. A defect's structure is a minimum from a search about one site. It needn't be the lowest there, nor its charge the stable one. The cell has one defect for about 100 O, and a uniform background cancels any charge. Its O are matched to the perfect film's by the least movement, which also names any vacant site, and a distance from the defect is from the nearest of that site and its H. r²SCAN and LAK are meta-GGAs, and HSE06 is a screened hybrid. A quadrupole coupling, as NMR sees it, is C_Q = eQV_zz/h, where V_zz is the largest principal value in size of the electric field gradient at the nucleus, with the atoms at rest and no spin. η is that tensor's asymmetry, from 0 to 1, and near 1 the sign of C_Q means little. Q is 2.85783 for ²H, −25.58 for ¹⁷O, 772 for ¹¹⁵In, 107 for ⁷¹Ga and 122 for ⁶⁷Zn, in mb (Pyykkö, Mol. Phys. 116, 1328, 2018), the last good to 8%. The cores are frozen, so their polarisation is left out. The atoms described are any H, any hydroxyl's O, the nearest metal to any H on metal and, where electrons are trapped, the nearby metal or pair of metals whose spheres gain most s electrons in r²SCAN. Beside an H, those must also match the metals that hold the electrons in our DFT code. If that leaves no O or no metal, the most changed one is added, which is that within 4 Å whose 1s level the defect moves most, up or down. In, Ga and Zn count as bonded to O within 2.65, 2.35 and 2.5 Å, and to H within 2.45, 2.2 and 2.25, and H to O within 1.3.", "film's_making": "The film is modelled by 8 cubic, periodic and stoichiometric cells of 180 atoms, with no surface and no hydrogen of their own. A learned potential cooled each from a melt, at 10 K/ps from 1,900 to 700 K, at no pressure. r²SCAN relaxed the cells to zero pressure, though a cube keeps a shear stress of about 1 GPa, and aged them: it put a vacancy (neutral, and +2) or a proton at each O, or a hydride beside each metal atom, relaxed, undid that and relaxed again, and kept any form that was over 0.04 eV lower with no O–O or metal–metal bond. A wider search can still find lower ones. A sputtered or ALD film isn't made so, and its structure may differ.", "known_errors": "Against PySCF's r²SCAN with all electrons in 11 small molecules, the gradients at In, Ga and Zn were on average 10 to 12% too small with the usual potentials, and 2 to 4% with semicore ones, which free the next s and p shells. With either they were about 4% too small at O, and 3% too large at H. In four cells of amorphous InGaZnO₄, semicore potentials raised In's by 10%, Ga's by 9% and Zn's by 4%. No value here is corrected for that. In five defects' cells with the usual potentials, a cutoff of 600 eV or four k-points moved an element's in r²SCAN by under 1% on average. No larger cell was tried, and no second code has repeated a film.", "lab_check": "Against seven measured couplings of Zn, Ga and O in crystalline oxides and hydroxides, r²SCAN's median miss was 20%, which misses our bar of 15%, LAK's 20% and HSE06's 18%. r²SCAN's were 20 to 26% too small at three Ga, 43% at the one Zn, and up to 17% too large at three O. With semicore potentials, which we tried afterwards, its median miss was 18%. We found none at In or H, or in a film.", "series": "Quadrupole couplings: pairs of H in oxygen vacancies in amorphous In–Ga oxide (In:Ga = 1:2)", "cell": {"name": "cell 6, site 92", "atoms_with_no_defect": "In24 Ga48 O108", "side_Å": 13.07, "film's_density_g/cm³": 5.82}, "charge": "0", "hydrogen_is": "two H on metals", "metals_about_the_vacant_site_in_the_perfect_film": "Ga2", "atoms_within_4_Å_of_the_defect_or_described_below,_by_their_numbers_in_this_cell,_xyz_in_Å": "the vacant site: 0.28 0.90 0.11; H 179: 0.00 0.00 0.00; H 180: -0.11 2.37 0.49; Ga 32: 1.05 2.57 -0.48; Ga 36: -1.37 0.53 0.50; O 121: 2.35 1.35 -0.82; Ga 25: 2.24 -0.62 -0.64; O 146: -2.36 1.83 -0.25; O 116: 0.95 -0.88 -2.12; O 165: -0.70 2.59 2.99; In 19: -1.11 -1.58 -1.76; O 175: -2.44 -1.02 -0.24; O 88: 1.62 4.34 -0.21; O 143: 2.42 -0.38 1.24; O 174: -0.28 -2.29 1.52; O 118: -1.71 0.09 2.25; O 115: 2.24 2.46 2.09; O 176: 0.45 2.56 -2.33; O 145: -0.58 5.02 1.65; O 125: -1.34 0.48 -2.59; Ga 28: 0.01 5.38 -0.03; O 141: -1.29 4.66 -1.15; Ga 46: -1.97 3.98 2.44; Ga 33: 1.00 2.21 3.45; In 17: -1.80 2.68 -2.21; In 18: 1.23 -1.37 2.65; O 139: 2.37 -2.52 -0.50; In 4: -2.34 -1.92 1.92; In 12: 0.69 0.72 -3.47; Ga 71: 3.38 1.02 1.99; O 153: -0.19 -3.41 -1.28; O 130: -3.35 4.28 1.02; O 94: 1.11 0.36 3.81; Ga 50: -2.02 1.27 3.65; In 1: 3.00 4.43 1.71", "about_this_form": ["The film doesn't go back once this defect is undone, so its changes include a lasting rearrangement."], "nuclei": [{"nucleus": "²H of atom 179", "is": "an H on metal", "neighbours_(and_how_many_O_each_metal_has)": "Ga at 1.55 Å (3 O); nearest O at 2.48 and 2.65 Å", "C_Q_MHz": {"r²SCAN": 0.082, "LAK": 0.085, "HSE06": 0.083}, "η": {"r²SCAN": 0.1, "LAK": 0.1, "HSE06": 0.1}}, {"nucleus": "²H of atom 180", "is": "an H on metal", "neighbours_(and_how_many_O_each_metal_has)": "Ga at 1.53 Å (3 O); nearest O at 2.43 and 2.58 Å", "C_Q_MHz": {"r²SCAN": 0.085, "LAK": 0.089, "HSE06": 0.086}, "η": {"r²SCAN": 0.12, "LAK": 0.12, "HSE06": 0.12}}, {"nucleus": "¹⁷O of atom 175", "is": "the most changed O within 4 Å", "neighbours_(and_how_many_O_each_metal_has)": "Ga at 1.87 Å (4 O), Ga at 2.02 Å (3 O), In at 2.10 Å (5 O), In at 2.34 Å (6 O)", "from_the_defect_Å": 2.65, "in_the_perfect_film": "Ga at 1.82 Å (4 O), In at 2.02 Å (5 O), In at 2.19 Å (6 O)", "moved_from_there_Å": 0.1, "in_the_perfect_film_in_r²SCAN": {"C_Q_MHz": 5.49, "η": 0.45}, "C_Q_MHz": {"r²SCAN": 3.12, "LAK": 2.97, "HSE06": 3.26}, "η": {"r²SCAN": 0.63, "LAK": 0.67, "HSE06": 0.59}}, {"nucleus": "⁷¹Ga of atom 36", "is": "the nearest metal to an H on metal", "neighbours": "O at 1.80, 1.83 and 2.02 Å; H at 1.55 Å; nearest metal In at 2.99 Å", "from_the_defect_Å": 1.55, "in_the_perfect_film": "O at 1.79, 1.81, 1.82 and 1.93 Å; nearest metal Ga at 2.98 Å", "moved_from_there_Å": 0.93, "in_the_perfect_film_in_r²SCAN": {"C_Q_MHz": 24.6, "η": 0.47}, "C_Q_MHz": {"r²SCAN": 37.6, "LAK": 38.0, "HSE06": 38.8}, "η": {"r²SCAN": 0.61, "LAK": 0.6, "HSE06": 0.59}}, {"nucleus": "⁷¹Ga of atom 32", "is": "the nearest metal to an H on metal", "neighbours": "O at 1.81, 1.88 and 1.94 Å; H at 1.53 Å; nearest metal Ga at 3.04 Å", "from_the_defect_Å": 1.53, "in_the_perfect_film": "O at 1.81, 1.83, 1.86 and 1.92 Å; nearest metal Ga at 3.06 Å", "moved_from_there_Å": 0.24, "in_the_perfect_film_in_r²SCAN": {"C_Q_MHz": 19.9, "η": 0.83}, "C_Q_MHz": {"r²SCAN": -33.3, "LAK": -33.2, "HSE06": -33.9}, "η": {"r²SCAN": 0.74, "LAK": 0.75, "HSE06": 0.74}}], "other_atoms_within_4_Å": {"columns": "the atom (and its neighbours), its distance from the defect in Å, C_Q in MHz in the perfect film in r²SCAN, the same here in r²SCAN, LAK and HSE06, and η here in r²SCAN", "rows": ["O 121 (Ga3) 2.31 3.13 4.67 4.43 4.83 0.42", "Ga 25 (5 O) 2.41 19.0 17.7 17.9 18.3 0.34", "O 146 (In2Ga) 2.43 5.56 5.45 5.11 5.68 0.37", "O 116 (In3Ga) 2.48 3.52 3.66 3.56 3.74 0.32", "O 165 (Ga3) 2.58 5.57 4.70 4.39 4.88 0.76", "In 19 (5 O) 2.61 344 194 194 203 0.68", "O 88 (InGa3) 2.71 -3.40 2.28 2.19 2.35 0.75", "O 143 (InGa2) 2.74 4.83 5.48 5.13 5.68 0.52", "O 174 (In3) 2.77 4.50 5.43 5.07 5.69 0.17", "O 118 (InGa2) 2.83 5.19 4.98 4.64 5.23 0.53", "O 115 (InGa2) 2.84 5.19 5.27 4.98 5.45 0.20", "O 176 (In2Ga2) 2.88 -2.95 -2.53 -2.47 -2.53 0.96", "O 145 (InGa2) 2.93 5.04 5.19 4.88 5.39 0.57", "O 125 (In3Ga) 2.96 1.34 1.54 1.44 1.64 0.74", "Ga 28 (4 O) 3.05 10.1 11.2 11.3 11.7 0.70", "O 141 (InGa2) 3.05 5.13 5.02 4.73 5.22 0.65", "Ga 46 (5 O) 3.14 -16.4 -20.4 -20.5 -21.1 0.56", "Ga 33 (4 O) 3.17 -12.2 17.5 17.6 18.1 0.26", "In 17 (7 O) 3.20 -69 -75 -74 -77 0.64", "In 18 (5 O, was 6 O) 3.23 175 279 276 291 0.30", "O 139 (In2Ga) 3.49 3.55 3.74 3.48 3.96 0.26", "In 4 (6 O) 3.59 104 170 169 179 0.30", "In 12 (5 O) 3.61 -228 -202 -202 -216 0.74", "Ga 71 (4 O) 3.62 21.2 19.9 19.8 20.3 0.38", "O 153 (In4) 3.64 -3.05 -2.90 -2.75 -3.07 0.68", "O 130 (InGa3) 3.80 -2.40 -1.85 -1.76 -1.90 0.30", "O 94 (In2Ga) 3.82 5.46 5.23 4.84 5.48 0.09", "Ga 50 (5 O, was 4 O) 3.85 22.2 16.3 16.7 16.8 0.86", "In 1 (6 O) 3.92 -248 -270 -267 -285 0.64"]}, "run_times": ["r²SCAN ground state, with core levels and field gradients, in VASP, 2 runs (180 to 181 atoms): 512 to 742 s each on 16 vCPUs (AMD EPYC, Intel Xeon).", "LAK ground state, with core levels and field gradients, in VASP (181 atoms): 764 s on 16 vCPUs (Intel Xeon).", "HSE06 ground state, with core levels and field gradients, in VASP (181 atoms): 5,008 s on 16 vCPUs (AMD EPYC)."]}